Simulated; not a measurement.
{"formula": "C15H14N4O6", "space_group": "P-1", "property": "band gap", "method": {"name": "HSE06, without phonons or spin–orbit coupling, but for the values that name the coupling", "program": "dft", "known_error": ""}, "notes": ["Coordinates of k are in the reciprocal axes of the conventional cell."], "caution": "The crystal's structure or ground state is in some doubt; see the notes after the results.", "structure": {"cell": {"a": 7.928, "b": 7.912, "c": 12.942, "alpha": 91.5, "beta": 88.73, "gamma": 61.79}, "sites": [["C", "2i", 0.0168, 0.521, 0.3222], ["C", "2i", 0.0395, 0.6028, 0.2321], ["C", "2i", 0.0959, 0.7591, 0.0518], ["C", "2i", 0.1658, 0.4366, 0.3882], ["C", "2i", 0.2103, 0.6065, 0.2097], ["C", "2i", 0.1975, 1.0232, 0.2842], ["C", "2i", 0.2116, 0.1041, 0.1926], ["C", "2i", 0.3422, 0.4318, 0.3654], ["C", "2i", 0.3646, 0.5202, 0.2767], ["C", "2i", 0.3578, 0.9328, 0.3487], ["C", "2i", 0.3826, 0.0966, 0.1634], ["C", "2i", 0.3839, 0.4873, 0.8371], ["C", "2i", 0.456, 0.9929, 0.776], ["C", "2i", 0.4687, 0.0724, 0.6858], ["C", "2i", 0.5054, 0.3287, 0.4288], ["H", "2i", 0.0418, 0.1298, 0.9154], ["H", "2i", 0.0772, 0.3341, 0.8201], ["H", "2i", 0.0786, 0.6396, 0.0195], ["H", "2i", 0.1187, 0.4774, 0.6607], ["H", "2i", 0.0881, 0.1721, 0.1456], ["H", "2i", 0.1487, 0.8188, -0.0076], ["H", "2i", 0.1519, 0.3683, 0.4569], ["H", "2i", 0.2312, 0.5457, 0.8252], ["H", "2i", 0.2216, 0.8665, 0.4637], ["H", "2i", 0.3244, 0.9928, 0.7993], ["H", "2i", 0.3466, 0.1381, 0.6375], ["H", "2i", 0.4409, 0.3469, 0.8701], ["H", "2i", 0.358, 0.6799, 0.5956], ["H", "2i", 0.4075, 0.5848, 0.8884], ["O", "2i", -0.0108, 0.9823, 0.3946], ["O", "2i", 0.1128, 0.8937, 0.7533], ["O", "2i", 0.248, 0.2806, 0.0235], ["O", "2i", 0.2386, 0.6936, 0.1275], ["O", "2i", 0.4452, 0.841, 0.9602], ["O", "2i", 0.4682, 0.4749, 0.7355], ["N", "2i", 0.0152, 1.0374, 0.3094], ["N", "2i", 0.3503, 0.853, 0.4381], ["N", "2i", 0.3953, 0.1842, 0.0697], ["N", "2i", 0.4883, 0.2453, 0.5097]], "relaxed_in": "r²SCAN+rVV10", "starting_structure": "a measured one from the Crystallography Open Database"}, "values": {"band_gap_eV": 2.19, "gap_type": "indirect", "valence_top_at": "zone-boundary point k = (0, 0, 0.5)", "conduction_bottom_at": "zone-boundary point k = (0.5, 0.5, 0)", "least_direct_gap_eV": 2.24, "least_direct_gap_at": "zone-boundary point k = (0, 0, 0.5)", "band_gap_with_spin_orbit_eV": 2.19}, "ground_state": {"method": "r²SCAN+rVV10", "program": "dft", "energy_above_hull_meV_per_atom": 439, "band_gap_eV": 1.52, "magnetic_order": "none"}, "notes_on_the_results": {"notes": ["Spin–orbit coupling doesn't change the gap in r²SCAN on this structure, and so is taken not to change HSE06's.", "The remaining notes are on the crystal's structure and ground state.", "The crystal's relaxation moved far from the starting structure.", "Its volume ends 8% smaller and its cell's c ends 7% shorter than in the measured structure from which it began. The calculation leaves out thermal and zero-point expansion."]}, "run_times": {"this_property": ["HSE06 single point with band energies (78 atoms, 12 k-points, bands at 6 k-points): 52 s on 32 vCPUs (Intel Xeon).", "r²SCAN single point, 2 runs (78 atoms): 16 s (18 k-points) and 48 s (75 k-points) on 16 vCPUs (Intel Xeon).", "r²SCAN single point with band energies, 2 runs (78 atoms, 18 k-points): 45 s (bands at 52 k-points) and 48 s (bands at 66 k-points) on 16 vCPUs (Intel Xeon).", "r²SCAN+SOC single point with band energies (78 atoms, 18 k-points, with a search for the band edges over many further k-points): 33 s on 16 vCPUs (AMD EPYC).", "Together these used 78 vCPU-minutes.", "Of these, the runs added for a study of the band edges with spin–orbit coupling (methods run: r²SCAN, r²SCAN+SOC) used 51 vCPU-minutes.", "A calculation may also rest on runs that weren't added for it."]}}